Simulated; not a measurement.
{"formula": "La8Cu3O16", "space_group": "P1", "property": "magnetic ground state among collinear orders", "method": {"name": "r²SCAN", "program": "dft", "known_error": "On insulators without a U in our tests, it told rightly whether a magnet has a net moment or is an antiferromagnet in 124 of 135, missed measured ordered moments by 0.4 μB on average, and gave an order to 9 of 22 that really have none. Its competing phases and elements may have used one too. Put on one zero, their energies agreed within 0.13 meV per atom in nine of ten, but about one magnetic run in fifty ended in another state."}, "notes": ["The moments are spins alone, and a site's is that within a sphere whose radius is about 0.4 of its atom's shortest bond.", "A label such as Cu2 counts that element's sites, in the structure's order."], "caution": "Some of these results are doubtful; see the notes after them.", "values": {"magnetic_order": "antiferromagnetic", "kind_of_order_is_decided_in_this_method": true, "net_moment_μB_per_formula_unit": 0.0, "site_moments_μB": {"Cu2": [0.37, -0.37], "Cu3": [0.06, -0.06], "O6": [0.13, -0.13]}, "list_of_orders": [{"order": "the ground state's order (spins opposed in all of the Cu2–Cu2 pairs at 7.08 Å, all at 7.49 Å and all at 8.35 Å)", "energy_meV_per_magnetic_atom": -11.5}, {"order": "spins opposed in all of the Cu2–Cu2 pairs at 7.08 Å, all at 7.49 Å and none at 8.35 Å", "energy_meV_per_magnetic_atom": -11.2}, {"order": "spins opposed in all of the Cu2–Cu2 pairs at 7.08 Å, none at 7.49 Å and none at 8.35 Å", "energy_meV_per_magnetic_atom": -0.6}, {"order": "parallel spins", "energy_meV_per_magnetic_atom": 0}]}, "structure": {"cell": {"a": 7.092, "b": 7.483, "c": 8.355, "alpha": 116.67, "beta": 96.7, "gamma": 105.22}, "sites": [["La", "1a", 0, 0, 0], ["La", "1a", -0.0017, 0.4815, 0.9964], ["La", "1a", 0.0009, 0.2417, 0.4864], ["La", "1a", 0.0072, 0.7248, 0.4841], ["La", "1a", 0.5479, 0.2027, 0.1345], ["La", "1a", 0.5516, 0.6879, 0.1378], ["La", "1a", 0.5547, 0.449, 0.6226], ["La", "1a", 0.5581, 0.934, 0.6244], ["Cu", "1a", 0.2778, 0.7157, 0.8116], ["Cu", "1a", 0.2766, 0.2145, 0.8093], ["Cu", "1a", 0.2775, 0.9648, 0.3106], ["O", "1a", 0.2731, 0.8382, 0.0595], ["O", "1a", 0.2792, 0.7246, 0.3102], ["O", "1a", 0.2819, 0.4703, 0.8113], ["O", "1a", 0.2733, 0.96, 0.8094], ["O", "1a", 0.2805, 0.5954, 0.5697], ["O", "1a", 0.2734, 0.3367, 0.0536], ["O", "1a", 0.2755, 0.2052, 0.3111], ["O", "1a", 0.2821, 0.0897, 0.5591], ["O", "1a", 0.6428, 0.0979, 0.3965], ["O", "1a", 0.6454, 0.8563, 0.8952], ["O", "1a", 0.6348, 0.3466, 0.9043], ["O", "1a", 0.6499, 0.6065, 0.4044], ["O", "1a", 0.9047, 0.3286, 0.2191], ["O", "1a", 0.9107, 0.8222, 0.2163], ["O", "1a", 0.9104, 0.5675, 0.7111], ["O", "1a", 0.9204, 0.0864, 0.7212]], "relaxed_in": "r²SCAN", "starting_structure": "a calculated one from the Materials Project"}, "ground_state": {"method": "r²SCAN", "program": "dft", "energy_above_hull_meV_per_atom": 45}, "notes_on_the_results": {"notes": ["By their coarse meshes of k-points, the list's energies can be several meV off.", "Spins are opposed in all of the Cu2–Cu2 pairs at 7.09 Å and in all at 7.48 Å. The spins form alternating (1 −1 0) layers, 5.6 Å apart.", "This is the lowest state found from 12 collinear starts. The list's distances and energies, per magnetic atom, are from rougher runs with fewer k-points, on the structure relaxed from parallel spins. With the two compared states relaxed and with the full k-points, this state lies 14.5 meV per magnetic atom below parallel spins. The list leaves out further states, from +2.5 up. The atoms that count as magnetic here are 1/3 of the Cu.", "Without a U, the gap in r²SCAN of a compound with moments on an open d shell can be several times too narrow."]}}